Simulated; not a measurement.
{"formula": "CuInSe2", "space_group": "P-4m2", "property": "surface energy and work function", "of": {"face": "(1 0 0)", "termination": "half a plane of CuSe, with InSe at 2.05 Å beneath it as cut"}, "method": {"name": "r²SCAN+rVV10 on a slab", "program": "dft", "known_error": "In our r²SCAN tests, work functions were 0.2 eV too low on average and up to 0.7 (37 faces of 16 crystals), and five elements' mean surface energies within 21% of measurement; compounds' are untested."}, "notes": ["The surface stress is rough: in our test on one face of a metal, it went from 0.8 to 1.9 N/m with the mesh and the thickness.", "The cut leaves half of one plane on each side, and a face that ends in a whole plane can have very different values.", "The cut breaks 4.2 Cu–Se (2.41 Å) and 4.2 In–Se (2.61 Å) bonds per nm², for the two new faces together.", "The slab is bare and stoichiometric. A learned potential (PET-OMat) chose its cut and starting positions, from which r²SCAN+rVV10 relaxed it. A reconstruction may have been missed, and no other thickness was tried.", "The remaining notes are on the crystal's structure and ground state.", "r²SCAN+rVV10 puts Cu's and Ag's filled d levels too high, so such a compound's gap is typically 0.6 to 1.1 eV too narrow, and can close."], "caution": "Some of these results are doubtful; see the notes after them.", "values": {"surface_energy_J_per_m2": 0.67, "work_function_eV": null, "tensile_surface_stress_averaged_over_directions_N_per_m": 0.4, "outer_atoms_move_out_from_slab_middle_A": {"Cu": -0.39, "Se": 0.21}}, "structure": {"cell": {"a": 4.104, "c": 5.751}, "sites": [["Cu", "1a", 0, 0, 0], ["In", "1c", 0.5, 0.5, 0.5], ["Se", "2g", 0, 0.5, 0.2197]], "relaxed_in": "r²SCAN+rVV10", "starting_structure": "a calculated one from the Alexandria database", "slab": {"atoms": 32, "thickness_A": 16.4, "surface_cell": {"a": 4.1, "b": 11.5, "gamma": 90.0}}}, "ground_state": {"method": "r²SCAN+rVV10", "program": "dft", "energy_above_hull_meV_per_atom": 0, "magnetic_order": "none"}, "notes_on_the_results": {"notes": ["The crystal has next to no gap, but the slab has one of 0.54 eV, and its Fermi level is taken at the middle of that. So its levels are unreliable, and aren't given as values.", "Another cut of this face gives 0.69 J/m², as the mean of its two sides.", "Another cut of this face gives 0.62 J/m²."]}, "run_times": {"this_property": ["The learned potential PET-OMat, first guess at the structure, which DFT may not use (4 atoms): 8 s on 4 vCPUs (AMD EPYC).", "The learned potential PET-OMat, screening and relaxations of candidate slabs, 3 runs (at most 112 atoms): from 26 s (1 face) to 2.4 min (12 faces) on 16 vCPUs, summing to 3.7 min.", "r²SCAN+rVV10 relaxation in a fixed cell, 5 runs (cell with vacuum): from 30 s (24 atoms, 49 k-points, 4 steps) to 2.0 min (40 atoms, 30 k-points, 5 steps) on 16 vCPUs (AMD EPYC), summing to 5.9 min.", "r²SCAN+rVV10 single point, 8 runs: from 14 s (8 atoms, 1,200 k-points) to 98 s (40 atoms, 56 k-points, cell with vacuum) on 16 vCPUs (AMD EPYC), summing to 5.7 min.", "r²SCAN+rVV10 single point (4 atoms, 2,240 k-points): 33 s on 4 vCPUs (AMD EPYC).", "r²SCAN+rVV10 single point with band energies, 3 runs (cell with vacuum): from 37 s (24 atoms, 100 k-points, bands at 17 k-points) to 99 s (32 atoms, 70 k-points, bands at 21 k-points) on 16 vCPUs (AMD EPYC), summing to 3.7 min.", "Together these used 5.1 vCPU-hours.", "These runs were for 5 cuts of its faces together."]}}